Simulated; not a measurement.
{"material": "Ru on AlGaN₂(000-1)", "family": "contacts to nitride semiconductors", "design": {"semiconductor": "AlGaN2", "face": "(000-1)", "contact": "Ru"}, "name": "Ru on AlGaN₂(000-1)", "semiconductor": "AlGaN2", "semiconductor_face": "(000-1)", "contact": "Ru", "contact_structure": "hcp", "contact_space_group": "P6_3/mmc", "spin": "none, so any magnetic order is left out", "terminating_element": null, "segregated_element": null, "method": "Periodic cells of alternating semiconductor and contact, each with two interfaces and its own orientation of the contact, which takes the strain. The learned potential PET-MAD chose each cell's endings and arrangement. Our DFT code then relaxed all but the semiconductor's middle in r²SCAN (PAW, 480 eV). A barrier joins r²SCAN's Fermi level to the bulk's HSE06 band edges through the electrostatic potential in that middle, with spin–orbit coupling in the valence edge. It is the named face's, and the interface energy is the mean of that face's and the opposite one's. The interface energy is against the bulk semiconductor and the strained contact, whose strain energy is the learned potential's, at the chemical potentials given, which are in the middle of any range that is left free, and against the pure element for any added atoms. That with no reservoir has each cell at the potentials that favour it least, of those that the two crystals allow with the difference between the two mixed elements held as given. A relaxation has settled once its forces are under 0.12 eV/Å and the next step promises under 0.03 eV, or once they are under 0.35 eV/Å and two steps have gained under 0.03 eV.", "check_against_measurements": {"summary": "This method failed its comparison with measurements on such contacts. Against published electron barriers of 13 contacts on GaN and AlN, it was 1.16 eV off (root mean square), though studies of n-type and p-type layers differ by more than that among themselves. Within one study, the difference between two contacts was 1.00 eV off, which is worse than the 0.42 eV of predicting none. AlGaN₂, BN, most compounds and interface energies are unchecked. That comparison came before the search was made to favour stoichiometric faces, and a rerun of most of its cases was still worse than predicting none. The calculated gaps of GaN and AlN are 3.15 and 5.61 eV, against a measured 3.43 (Liu et al., MRS Proceedings) and 6.02 (Physical Review B 82, 075208, 2010). So these values are this method's, and aren't known to be a real contact's.", "properties": {}}, "notes": ["across this face the ordered alloy is a stack of pure planes, and each face is tried with only three of its four endings, so which parent compound's layer the contact meets, and a surplus of up to a plane, needn't be a preference", "on this polar face the barrier is rough, as the potential's slope in the semiconductor's middle is followed in a straight line to the face", "every interface is clean and at 0 K; the search lets the outer 3 to 4 Å of each crystal mix, which for a reactive metal can take up most or all of the contact, as that may be only 11 Å thick", "the search is short and can miss the lowest arrangement, and the barriers have no image lowering or band bending", "the k-mesh is shifted to leave out the zone's centre, so states at a band's very edge aren't sampled; a negative barrier means that the Fermi level lies in the band, and its size is rough", "VASP supplied the band edges' small steps from the k-mesh to the true extrema, and the spin–orbit shift", "the two mixed elements' chemical potentials differ as the energies of formation of AlN and GaN do, or as nearly as the contact allows", "in choosing the cells, any more or less N than a stoichiometric face has was priced at whichever end of the semiconductor's range of chemical potentials favours it least", "AlGaN₂ is an ordered crystal, which stands for the alloy with equal parts", "the search could add or remove outer atoms, so the element that meets the contact needn't be the one that usually ends this face"], "electron_barrier_eV": 2.27, "hole_barrier_eV": 1.91, "hse06_band_gap_eV": 4.18, "interface_energy_J_per_m2": 2.45, "interface_energy_with_no_reservoir_J_per_m2": 2.64, "values_are": "means over the cells", "cells_without_a_result": 0, "barrier_standard_error_eV": 0.19, "barrier_standard_error_is": "from the 0.27 eV by which such a contact's cells usually scatter", "chemical_potentials_against_the_elements_eV": {"Al": -2.6, "Ga": -0.65, "N": -0.65, "Ru": 0.0}, "cells": [{"contact_face": "(0001)", "contact_strains_percent": [0.8, 0.8], "area_angstrom2": 25.7, "formula": "Al12Ga12N25Ru28", "electron_barrier_eV": 2.39, "hole_barrier_eV": 1.79, "interface_energy_J_per_m2": 2.37, "rough_electron_barrier_at_the_opposite_face_eV": 2.36, "k_mesh": [6, 6, 1], "largest_force_eV_per_angstrom": 0.119, "relaxation_settled": true, "thickest_mixed_layer_angstrom": 0.0, "contact_atoms": 28, "contact_atoms_over_3.6_angstrom_from_the_semiconductors": 19, "structure_from_the_learned_potential": {"lattice_angstrom": [[4.718, 2.724, 0.0], [-4.718, 2.724, 0.0], [1.594, 0.893, 35.902]], "species": ["Ru", "Ru", "Ru", "Ru", "Ru", "Ru", "Ru", "Ru", "N", "Ga", "Ga", "Ga", "N", "N", "N", "Al", "Al", "Al", "N", "N", "N", "Ga", "Ga", "Ga", "N", "N", "N", "Al", "Al", "Al", "N", "N", "N", "Ga", "Ga", "Ga", "N", "N", "N", "Al", "Al", "Al", "N", "N", "N", "Ga", "Ga", "Ga", "N", "N", "N", "Al", "Al", "Al", "N", "N", "N", "Ru", "Ru", "Ru", "Ru", "Ru", "Ru", "Ru", "Ru", "Ru", "Ru", "Ru", "Ru", "Ru", "Ru", "Ru", "Ru", "Ru", "Ru", "Ru", "Ru"], "cartesian_positions_angstrom": [[-1.544, 0.902, -12.811], [-1.548, 3.628, -12.78], [-3.898, 2.27, -12.778], [0.818, 2.255, -12.781], [-3.115, 3.627, -10.696], [1.519, 3.628, -10.684], [-0.712, 2.329, -10.683], [-0.72, 4.913, -10.679], [-1.547, 0.901, -9.652], [-0.0, 3.632, -8.061], [-1.571, 0.907, -7.738], [1.572, 0.906, -8.058], [1.535, 2.707, -7.284], [-1.568, 2.764, -7.281], [0.034, 5.422, -7.279], [-1.57, 2.746, -5.378], [0.02, -0.014, -5.377], [1.553, 2.713, -5.38], [-3.145, 3.631, -4.801], [-1.573, 0.907, -4.84], [0.0, 3.63, -4.798], [-3.145, 3.632, -2.846], [-1.573, 0.908, -2.846], [0.0, 3.632, -2.846], [-1.573, 2.724, -2.178], [0.0, 0.0, -2.178], [1.573, 2.724, -2.178], [-1.573, 2.724, -0.286], [0.0, 0.0, -0.286], [1.573, 2.724, -0.286], [-3.145, 3.632, 0.286], [-1.573, 0.908, 0.286], [0.0, 3.632, 0.286], [-3.145, 3.632, 2.252], [-1.573, 0.908, 2.252], [0.0, 3.632, 2.252], [-1.573, 2.724, 2.919], [0.0, 0.0, 2.919], [1.573, 2.724, 2.919], [-1.572, 2.725, 4.811], [0.001, 0.001, 4.811], [1.574, 2.724, 4.81], [-3.146, 3.632, 5.389], [-1.572, 0.909, 5.389], [0.001, 3.631, 5.388], [0.002, 3.631, 7.348], [-1.572, 0.912, 7.35], [1.57, 0.909, 7.35], [-0.005, 5.444, 8.013], [-1.573, 2.732, 8.015], [1.576, 2.724, 8.017], [-0.003, 5.442, 9.905], [-1.575, 2.732, 9.907], [1.584, 2.724, 9.909], [-1.562, 0.928, 10.455], [1.553, 0.902, 10.455], [0.012, 3.618, 10.473], [-3.733, 3.259, 12.496], [-1.525, 1.614, 12.497], [0.671, 3.243, 12.505], [-1.514, 4.519, 12.565], [0.046, 1.795, 14.553], [2.357, 3.143, 14.578], [-2.276, 3.122, 14.577], [0.064, 4.571, 14.582], [-3.872, 3.172, 16.73], [-1.518, 1.781, 16.729], [-1.523, 4.52, 16.726], [0.82, 3.16, 16.731], [0.052, 4.528, 18.848], [2.401, 3.156, 18.848], [-2.304, 3.152, 18.848], [0.049, 1.796, 18.854], [-3.876, 3.156, 20.983], [-1.526, 1.792, 20.984], [-1.521, 4.519, 20.958], [0.836, 3.162, 20.983]]}, "structure_relaxed_in_r2scan": {"lattice_angstrom": [[4.718, 2.724, 0.0], [-4.718, 2.724, 0.0], [1.593, 0.895, 35.873]], "species": ["Ru", "Ru", "Ru", "Ru", "Ru", "Ru", "Ru", "Ru", "N", "Ga", "Ga", "Ga", "N", "N", "N", "Al", "Al", "Al", "N", "N", "N", "Ga", "Ga", "Ga", "N", "N", "N", "Al", "Al", "Al", "N", "N", "N", "Ga", "Ga", "Ga", "N", "N", "N", "Al", "Al", "Al", "N", "N", "N", "Ga", "Ga", "Ga", "N", "N", "N", "Al", "Al", "Al", "N", "N", "N", "Ru", "Ru", "Ru", "Ru", "Ru", "Ru", "Ru", "Ru", "Ru", "Ru", "Ru", "Ru", "Ru", "Ru", "Ru", "Ru", "Ru", "Ru", "Ru", "Ru"], "cartesian_positions_angstrom": [[-1.554, 0.902, -12.84], [-1.53, 3.631, -12.766], [-3.913, 2.25, -12.773], [0.802, 2.271, -12.771], [-3.113, 3.625, -10.741], [1.505, 3.631, -10.693], [-0.705, 2.339, -10.691], [-0.715, 4.904, -10.687], [-1.55, 0.903, -9.661], [0.0, 3.632, -8.05], [-1.57, 0.907, -7.741], [1.574, 0.907, -8.085], [1.54, 2.704, -7.277], [-1.571, 2.763, -7.276], [0.037, 5.427, -7.274], [-1.573, 2.747, -5.384], [0.021, -0.011, -5.383], [1.554, 2.712, -5.384], [-3.145, 3.632, -4.794], [-1.572, 0.908, -4.827], [0.001, 3.632, -4.794], [-3.145, 3.632, -2.846], [-1.573, 0.908, -2.846], [0.0, 3.632, -2.846], [-1.573, 2.724, -2.178], [0.0, 0.0, -2.178], [1.573, 2.724, -2.178], [-1.573, 2.724, -0.286], [0.0, 0.0, -0.286], [1.573, 2.724, -0.286], [-3.145, 3.632, 0.286], [-1.573, 0.908, 0.286], [0.0, 3.632, 0.286], [-3.145, 3.632, 2.252], [-1.573, 0.908, 2.252], [0.0, 3.632, 2.252], [-1.573, 2.724, 2.919], [0.0, 0.0, 2.919], [1.573, 2.724, 2.919], [-1.571, 2.724, 4.815], [0.002, -0.0, 4.815], [1.575, 2.724, 4.815], [-3.144, 3.631, 5.387], [-1.57, 0.909, 5.387], [0.003, 3.631, 5.386], [0.008, 3.629, 7.351], [-1.567, 0.91, 7.353], [1.576, 0.906, 7.352], [0.002, 5.442, 8.01], [-1.567, 2.729, 8.01], [1.584, 2.72, 8.01], [0.005, 5.442, 9.91], [-1.564, 2.729, 9.911], [1.589, 2.721, 9.911], [-1.556, 0.925, 10.457], [1.564, 0.9, 10.461], [0.023, 3.617, 10.466], [-3.752, 3.25, 12.522], [-1.536, 1.632, 12.527], [0.677, 3.242, 12.527], [-1.532, 4.533, 12.58], [0.032, 1.795, 14.562], [2.359, 3.156, 14.589], [-2.301, 3.134, 14.584], [0.053, 4.552, 14.588], [-3.877, 3.158, 16.703], [-1.53, 1.793, 16.704], [-1.519, 4.52, 16.679], [0.832, 3.163, 16.705], [0.038, 4.517, 18.842], [2.388, 3.163, 18.84], [-2.33, 3.158, 18.841], [0.03, 1.794, 18.812], [-3.875, 3.153, 20.969], [-1.524, 1.794, 20.963], [-1.518, 4.522, 20.905], [0.84, 3.168, 20.969]]}}, {"contact_face": "(0001)", "contact_strains_percent": [2.6, 2.6], "area_angstrom2": 60.0, "formula": "Al28Ga28N58Ru72", "electron_barrier_eV": 2.15, "hole_barrier_eV": 2.04, "interface_energy_J_per_m2": 2.53, "rough_electron_barrier_at_the_opposite_face_eV": 2.41, "k_mesh": [4, 4, 1], "largest_force_eV_per_angstrom": 0.021, "relaxation_settled": true, "thickest_mixed_layer_angstrom": 0.0, "contact_atoms": 72, "contact_atoms_over_3.6_angstrom_from_the_semiconductors": 52, "structure_from_the_learned_potential": {"lattice_angstrom": [[6.291, 5.448, 0.0], [-7.864, 2.724, 0.0], [1.679, -3.414, 37.769]], "species": ["Ru", "Ru", "Ru", "Ru", "Ru", "Ru", "Ru", "Ru", "Ru", "Ru", "Ru", "Ru", "Ru", "Ru", "Ru", "Ru", "Ru", "Ru", "N", "N", "Ga", "Ga", "Ga", "Ga", "Ga", "Ga", "Ga", "N", "N", "N", "N", "N", "N", "N", "Al", "Al", "Al", "Al", "Al", "Al", "Al", "N", "N", "N", "N", "N", "N", "N", "Ga", "Ga", "Ga", "Ga", "Ga", "Ga", "Ga", "N", "N", "N", "N", "N", "N", "N", "Al", "Al", "Al", "Al", "Al", "Al", "Al", "N", "N", "N", "N", "N", "N", "N", "Ga", "Ga", "Ga", "Ga", "Ga", "Ga", "Ga", "N", "N", "N", "N", "N", "N", "N", "Al", "Al", "Al", "Al", "Al", "Al", "Al", "N", "N", "N", "N", "N", "N", "N", "Ga", "Ga", "Ga", "Ga", "Ga", "Ga", "Ga", "N", "N", "N", "N", "N", "N", "N", "Al", "Al", "Al", "Al", "Al", "Al", "Al", "N", "N", "N", "N", "N", "N", "N", "Ru", "Ru", "Ru", "Ru", "Ru", "Ru", "Ru", "Ru", "Ru", "Ru", "Ru", "Ru", "Ru", "Ru", "Ru", "Ru", "Ru", "Ru", "Ru", "Ru", "Ru", "Ru", "Ru", "Ru", "Ru", "Ru", "Ru", "Ru", "Ru", "Ru", "Ru", "Ru", "Ru", "Ru", "Ru", "Ru", "Ru", "Ru", "Ru", "Ru", "Ru", "Ru", "Ru", "Ru", "Ru", "Ru", "Ru", "Ru", "Ru", "Ru", "Ru", "Ru", "Ru", "Ru"], "cartesian_positions_angstrom": [[-2.984, 5.688, -12.733], [1.711, 6.576, -12.712], [-2.527, 2.968, -12.709], [4.328, 5.755, -12.707], [-0.4, 4.731, -12.701], [2.243, 3.848, -12.685], [-0.918, 7.502, -12.693], [0.094, 2.061, -12.667], [-5.135, 3.862, -12.66], [4.036, 4.202, -10.673], [-1.422, 5.968, -10.643], [1.128, 4.928, -10.636], [-2.94, 1.482, -10.601], [-0.957, 3.291, -10.597], [-5.699, 2.346, -10.601], [-0.408, 0.551, -10.593], [-3.535, 4.272, -10.534], [1.634, 2.204, -10.538], [1.694, 6.489, -9.666], [3.174, 2.897, -9.574], [-1.586, 0.906, -8.084], [0.005, 3.645, -8.06], [-6.31, 3.635, -8.036], [-3.127, 3.646, -8.028], [-1.577, 6.35, -8.041], [1.578, 6.371, -7.745], [3.15, 3.571, -7.737], [-1.571, 2.714, -7.338], [-0.013, -0.002, -7.339], [-0.016, 5.438, -7.278], [3.178, 5.43, -7.265], [-4.721, 2.781, -7.276], [1.513, 2.707, -7.253], [-3.09, 5.431, -7.226], [-4.718, 2.753, -5.374], [-3.118, 5.435, -5.352], [-1.57, 2.719, -5.414], [-0.014, 5.441, -5.375], [-0.002, -0.0, -5.414], [1.542, 2.714, -5.362], [3.168, 5.448, -5.358], [-6.302, 3.627, -4.808], [3.142, 3.62, -4.819], [-3.134, 3.622, -4.804], [-1.566, 6.367, -4.802], [-1.561, 0.91, -4.817], [-0.016, 3.632, -4.806], [1.575, 6.359, -4.834], [-6.291, 3.632, -2.846], [3.145, 3.632, -2.846], [-3.145, 3.632, -2.846], [-1.573, 6.356, -2.846], [-1.573, 0.908, -2.846], [0.0, 3.632, -2.846], [1.573, 6.356, -2.846], [-4.718, 2.724, -2.178], [-3.145, 5.448, -2.178], [-1.573, 2.724, -2.178], [0.0, 5.448, -2.178], [0.0, 0.0, -2.178], [1.573, 2.724, -2.178], [3.145, 5.448, -2.178], [-4.718, 2.724, -0.286], [-3.145, 5.448, -0.286], [-1.573, 2.724, -0.286], [0.0, 5.448, -0.286], [0.0, 0.0, -0.286], [1.573, 2.724, -0.286], [3.145, 5.448, -0.286], [-6.291, 3.632, 0.286], [3.145, 3.632, 0.286], [-3.145, 3.632, 0.286], [-1.573, 6.356, 0.286], [-1.573, 0.908, 0.286], [0.0, 3.632, 0.286], [1.573, 6.356, 0.286], [-6.291, 3.632, 2.252], [3.145, 3.632, 2.252], [-3.145, 3.632, 2.252], [-1.573, 6.356, 2.252], [-1.573, 0.908, 2.252], [0.0, 3.632, 2.252], [1.573, 6.356, 2.252], [-4.718, 2.724, 2.919], [-3.145, 5.448, 2.919], [-1.573, 2.724, 2.919], [0.0, 5.448, 2.919], [0.0, 0.0, 2.919], [1.573, 2.724, 2.919], [3.145, 5.448, 2.919], [-4.718, 2.724, 4.81], [-3.144, 5.448, 4.81], [-1.572, 2.727, 4.808], [0.002, 5.448, 4.806], [0.001, 0.0, 4.806], [1.574, 2.727, 4.814], [3.148, 5.448, 4.807], [-6.293, 3.631, 5.387], [3.149, 3.635, 5.392], [-3.145, 3.629, 5.392], [-1.57, 6.356, 5.387], [-1.572, 0.91, 5.393], [-0.004, 3.636, 5.394], [1.574, 6.352, 5.391], [1.571, 6.353, 7.345], [-1.57, 6.355, 7.339], [-6.296, 3.636, 7.343], [-1.571, 0.912, 7.346], [-3.147, 3.624, 7.35], [-0.001, 3.645, 7.353], [3.155, 3.634, 7.351], [1.571, 2.733, 7.983], [-3.129, 5.441, 8.008], [3.15, 5.461, 8.037], [-4.728, 2.715, 8.003], [-1.584, 8.163, 8.023], [-0.005, 5.466, 8.041], [-1.569, 2.72, 8.037], [-3.153, 5.422, 9.896], [1.58, 2.744, 9.877], [-4.738, 2.723, 9.889], [-1.568, 2.752, 9.919], [3.166, 5.429, 9.916], [-1.542, 8.188, 9.9], [0.006, 5.455, 9.933], [3.168, 3.608, 10.378], [-3.18, 3.605, 10.433], [-6.297, 3.665, 10.379], [0.025, 3.659, 10.44], [-1.596, 6.355, 10.563], [-1.536, 0.902, 10.576], [1.58, 6.358, 10.535], [3.28, 3.276, 12.433], [-3.791, 3.311, 12.47], [0.624, 3.974, 12.468], [1.37, 1.27, 12.43], [-1.848, 5.111, 12.478], [5.382, 5.005, 12.375], [2.739, 5.956, 12.522], [0.343, 6.799, 12.459], [-1.317, 2.124, 12.522], [-5.0, 4.41, 14.483], [2.288, 4.388, 14.511], [-2.949, 6.219, 14.486], [-7.138, 2.558, 14.466], [-0.292, 5.312, 14.496], [-4.486, 1.73, 14.525], [-2.347, 3.485, 14.525], [0.249, 2.527, 14.51], [-1.893, 0.726, 14.531], [1.283, 1.35, 16.632], [-1.333, 2.265, 16.655], [5.459, 4.986, 16.642], [-3.958, 3.205, 16.647], [2.831, 5.909, 16.651], [3.36, 3.185, 16.636], [0.221, 6.831, 16.628], [0.744, 4.085, 16.634], [-1.866, 5.007, 16.634], [-7.116, 2.575, 18.739], [-1.878, 0.759, 18.742], [-2.925, 6.206, 18.741], [-4.496, 1.678, 18.742], [2.316, 4.394, 18.742], [-5.016, 4.393, 18.744], [-0.296, 5.307, 18.736], [0.234, 2.571, 18.741], [-2.386, 3.489, 18.743], [1.281, 1.362, 20.854], [-1.343, 2.276, 20.852], [5.463, 5.003, 20.845], [-3.96, 3.178, 20.857], [2.84, 5.909, 20.855], [3.366, 3.181, 20.85], [0.23, 6.818, 20.852], [0.752, 4.095, 20.85], [-1.866, 5.002, 20.85], [-7.123, 2.572, 22.95], [-1.88, 0.762, 22.959], [-2.928, 6.218, 22.938], [-4.494, 1.662, 22.982], [2.324, 4.39, 22.97], [-5.003, 4.377, 22.964], [-0.289, 5.309, 22.959], [0.241, 2.577, 22.951], [-2.38, 3.493, 22.962]]}, "structure_relaxed_in_r2scan": {"lattice_angstrom": [[6.291, 5.448, 0.0], [-7.864, 2.724, 0.0], [1.72, -3.342, 37.769]], "species": ["Ru", "Ru", "Ru", "Ru", "Ru", "Ru", "Ru", "Ru", "Ru", "Ru", "Ru", "Ru", "Ru", "Ru", "Ru", "Ru", "Ru", "Ru", "N", "N", "Ga", "Ga", "Ga", "Ga", "Ga", "Ga", "Ga", "N", "N", "N", "N", "N", "N", "N", "Al", "Al", "Al", "Al", "Al", "Al", "Al", "N", "N", "N", "N", "N", "N", "N", "Ga", "Ga", "Ga", "Ga", "Ga", "Ga", "Ga", "N", "N", "N", "N", "N", "N", "N", "Al", "Al", "Al", "Al", "Al", "Al", "Al", "N", "N", "N", "N", "N", "N", "N", "Ga", "Ga", "Ga", "Ga", "Ga", "Ga", "Ga", "N", "N", "N", "N", "N", "N", "N", "Al", "Al", "Al", "Al", "Al", "Al", "Al", "N", "N", "N", "N", "N", "N", "N", "Ga", "Ga", "Ga", "Ga", "Ga", "Ga", "Ga", "N", "N", "N", "N", "N", "N", "N", "Al", "Al", "Al", "Al", "Al", "Al", "Al", "N", "N", "N", "N", "N", "N", "N", "Ru", "Ru", "Ru", "Ru", "Ru", "Ru", "Ru", "Ru", "Ru", "Ru", "Ru", "Ru", "Ru", "Ru", "Ru", "Ru", "Ru", "Ru", "Ru", "Ru", "Ru", "Ru", "Ru", "Ru", "Ru", "Ru", "Ru", "Ru", "Ru", "Ru", "Ru", "Ru", "Ru", "Ru", "Ru", "Ru", "Ru", "Ru", "Ru", "Ru", "Ru", "Ru", "Ru", "Ru", "Ru", "Ru", "Ru", "Ru", "Ru", "Ru", "Ru", "Ru", "Ru", "Ru"], "cartesian_positions_angstrom": [[-3.003, 5.63, -12.765], [1.699, 6.531, -12.745], [-2.528, 2.923, -12.705], [4.313, 5.696, -12.712], [-0.407, 4.7, -12.684], [2.218, 3.822, -12.705], [-0.93, 7.458, -12.702], [0.101, 2.019, -12.682], [-5.146, 3.833, -12.685], [4.027, 4.13, -10.704], [-1.448, 5.946, -10.669], [1.105, 4.923, -10.647], [-2.924, 1.422, -10.625], [-0.917, 3.271, -10.604], [-5.7, 2.342, -10.638], [-0.457, 0.528, -10.609], [-3.541, 4.218, -10.582], [1.665, 2.144, -10.574], [1.68, 6.485, -9.696], [3.13, 2.92, -9.571], [-1.577, 0.907, -8.089], [0.001, 3.642, -8.061], [-6.31, 3.637, -8.038], [-3.127, 3.654, -8.046], [-1.573, 6.342, -8.06], [1.578, 6.37, -7.754], [3.152, 3.57, -7.728], [-1.574, 2.713, -7.328], [-0.008, -0.009, -7.331], [-0.012, 5.438, -7.273], [3.176, 5.431, -7.264], [-4.717, 2.776, -7.276], [1.515, 2.706, -7.243], [-3.09, 5.432, -7.224], [-4.719, 2.754, -5.381], [-3.117, 5.436, -5.358], [-1.572, 2.721, -5.418], [-0.014, 5.442, -5.381], [-0.002, -0.001, -5.419], [1.54, 2.715, -5.363], [3.167, 5.45, -5.364], [-6.301, 3.628, -4.802], [3.144, 3.622, -4.812], [-3.136, 3.624, -4.798], [-1.566, 6.368, -4.796], [-1.562, 0.912, -4.811], [-0.016, 3.635, -4.798], [1.576, 6.362, -4.824], [-6.291, 3.632, -2.846], [3.145, 3.632, -2.846], [-3.145, 3.632, -2.846], [-1.573, 6.356, -2.846], [-1.573, 0.908, -2.846], [0.0, 3.632, -2.846], [1.573, 6.356, -2.846], [-4.718, 2.724, -2.178], [-3.145, 5.448, -2.178], [-1.573, 2.724, -2.178], [0.0, 5.448, -2.178], [0.0, 0.0, -2.178], [1.573, 2.724, -2.178], [3.145, 5.448, -2.178], [-4.718, 2.724, -0.286], [-3.145, 5.448, -0.286], [-1.573, 2.724, -0.286], [0.0, 5.448, -0.286], [0.0, 0.0, -0.286], [1.573, 2.724, -0.286], [3.145, 5.448, -0.286], [-6.291, 3.632, 0.286], [3.145, 3.632, 0.286], [-3.145, 3.632, 0.286], [-1.573, 6.356, 0.286], [-1.573, 0.908, 0.286], [0.0, 3.632, 0.286], [1.573, 6.356, 0.286], [-6.291, 3.632, 2.252], [3.145, 3.632, 2.252], [-3.145, 3.632, 2.252], [-1.573, 6.356, 2.252], [-1.573, 0.908, 2.252], [0.0, 3.632, 2.252], [1.573, 6.356, 2.252], [-4.718, 2.724, 2.919], [-3.145, 5.448, 2.919], [-1.573, 2.724, 2.919], [0.0, 5.448, 2.919], [0.0, 0.0, 2.919], [1.573, 2.724, 2.919], [3.145, 5.448, 2.919], [-4.725, 2.72, 4.812], [-3.15, 5.444, 4.813], [-1.578, 2.722, 4.811], [-0.005, 5.445, 4.809], [-0.006, -0.003, 4.81], [1.567, 2.723, 4.815], [3.141, 5.445, 4.81], [-6.3, 3.628, 5.385], [3.142, 3.631, 5.387], [-3.152, 3.625, 5.387], [-1.576, 6.353, 5.384], [-1.579, 0.905, 5.392], [-0.009, 3.632, 5.388], [1.567, 6.349, 5.386], [1.56, 6.347, 7.345], [-1.581, 6.346, 7.343], [-6.31, 3.628, 7.347], [-1.582, 0.904, 7.352], [-3.16, 3.616, 7.35], [-0.011, 3.635, 7.35], [3.142, 3.627, 7.349], [1.561, 2.725, 7.986], [-3.146, 5.433, 7.994], [3.135, 5.45, 8.024], [-4.743, 2.71, 7.998], [-1.592, 8.156, 8.017], [-0.011, 5.45, 8.026], [-1.578, 2.717, 8.022], [-3.161, 5.414, 9.89], [1.571, 2.733, 9.884], [-4.76, 2.719, 9.894], [-1.586, 2.734, 9.914], [3.141, 5.426, 9.914], [-1.575, 8.167, 9.911], [-0.009, 5.448, 9.928], [3.16, 3.601, 10.398], [-3.198, 3.596, 10.42], [-6.325, 3.66, 10.406], [0.016, 3.65, 10.461], [-1.603, 6.328, 10.511], [-1.566, 0.902, 10.542], [1.556, 6.358, 10.526], [3.328, 3.294, 12.475], [-3.728, 3.318, 12.491], [0.686, 4.028, 12.5], [1.366, 1.3, 12.478], [-1.796, 5.141, 12.514], [5.426, 5.035, 12.499], [2.844, 6.017, 12.55], [0.394, 6.836, 12.518], [-1.238, 2.176, 12.553], [-4.948, 4.429, 14.503], [2.354, 4.434, 14.528], [-2.88, 6.235, 14.521], [-7.063, 2.593, 14.518], [-0.229, 5.348, 14.526], [-4.422, 1.754, 14.542], [-2.291, 3.531, 14.538], [0.308, 2.588, 14.54], [-1.829, 0.784, 14.56], [1.331, 1.393, 16.63], [-1.287, 2.304, 16.636], [5.501, 5.012, 16.624], [-3.916, 3.239, 16.63], [2.876, 5.944, 16.633], [3.402, 3.209, 16.609], [0.272, 6.857, 16.627], [0.796, 4.117, 16.627], [-1.827, 5.037, 16.63], [-7.048, 2.613, 18.746], [-1.803, 0.795, 18.746], [-2.854, 6.245, 18.757], [-4.417, 1.709, 18.754], [2.392, 4.427, 18.76], [-4.95, 4.43, 18.764], [-0.232, 5.341, 18.745], [0.3, 2.611, 18.745], [-2.322, 3.527, 18.754], [1.313, 1.388, 20.861], [-1.304, 2.304, 20.843], [5.506, 5.032, 20.846], [-3.926, 3.205, 20.85], [2.877, 5.938, 20.861], [3.4, 3.212, 20.842], [0.271, 6.846, 20.838], [0.783, 4.124, 20.852], [-1.827, 5.032, 20.854], [-7.066, 2.613, 22.957], [-1.817, 0.798, 22.941], [-2.873, 6.253, 22.938], [-4.441, 1.702, 22.976], [2.377, 4.424, 22.967], [-4.951, 4.413, 22.954], [-0.237, 5.345, 22.968], [0.292, 2.607, 22.943], [-2.329, 3.525, 22.947]]}}], "notes_on_the_results": {"notes": ["the search could add or remove atoms at the chemical potentials given, as if from a reservoir, and the interface energy includes what that gained; had the two crystals been their only source, with pure elements left over or the alloy's proportions shifted, the same cells would give 2.64 J/m², or less if those elements reacted in turn"]}, "run_times": ["structure search with the learned potential PET-MAD, 2 runs (77 to 186 atoms): 319 to 570 s each on 16 vCPUs (Intel Xeon).", "r²SCAN relaxation in our DFT code, 2 runs (77 to 186 atoms): 112 to 541 s each on 16 vCPUs (AMD EPYC).", "r²SCAN single point in our DFT code (77 atoms): 943 s on 16 vCPUs (Intel Xeon).", "r²SCAN single point in our DFT code (186 atoms): 369 s on 16 vCPUs (AMD EPYC)."]}